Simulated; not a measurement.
{"formula": "Ni2Pt6Zn", "space_group": "P4_2/mnm", "property": "electric field gradients and quadrupole couplings", "method": {"name": "r²SCAN", "program": "our DFT code", "known_error": "These runs use our DFT code's usual PAW data, as the ground state did."}, "notes": ["The gradients are for atoms at rest. Vzz is the tensor's principal value of largest size. A coupling is the size of eQVzz/h, for the isotope's tabulated quadrupole moment Q (Stone, IAEA, INDC(NDS)-0833, 2021). A site's number counts its element's sites in the structure's order.", "Spin–orbit coupling is left out, which can move the gradients at and beside Pt. In our tests it moved some heavy elements' by next to nothing, and Bi's in Bi₂Se₃ by over half.", "The gradients are those of the magnetic state, whose order, uneven filling of the orbitals or slight distortion can give a site a gradient or an asymmetry that the structure's symmetry forbids. Where it makes a site's atoms differ, the largest is given. An NQR line leaves out the hyperfine field of that order, which would split it.", "The remaining notes are on the crystal's structure and ground state.", "r²SCAN can give a metal moments that are too large, or that the real one lacks, and can choose the wrong order."], "caution": "Some of these results are doubtful; see the notes after them.", "values": {"sites": {"Ni": {"Vzz_1e21_V_per_m2": 5.11, "asymmetry": 0.55, "isotope": "61Ni", "quadrupole_coupling_size_MHz": 20.0, "highest_NQR_line_MHz": 10.5}, "Pt1": {"Vzz_1e21_V_per_m2": -3.87, "asymmetry": 0.95, "Vzz_axis": "at right angles to c"}, "Pt2": {"Vzz_1e21_V_per_m2": 2.91, "asymmetry": 0.27, "Vzz_axis": "at right angles to c"}, "Zn": {"Vzz_1e21_V_per_m2": -2.33, "asymmetry": 0.3, "isotope": "67Zn", "quadrupole_coupling_size_MHz": 6.87, "highest_NQR_line_MHz": 2.03}}}, "structure": {"cell": {"a": 8.095, "c": 3.876}, "sites": [["Ni", "4f", 0.3266, 0.3266, 0], ["Pt", "4g", 0.3456, 0.6544, 0], ["Pt", "8i", 0.0045, 0.6741, 0], ["Zn", "2a", 0, 0, 0]], "relaxed_in": "r²SCAN", "starting_structure": "a calculated one from the Alexandria database"}, "ground_state": {"method": "r²SCAN", "program": "our DFT code", "energy_above_hull_meV_per_atom": 22, "magnetic_order": "ferromagnetic"}, "notes_on_the_results": {"notes": ["By Löwdin's projections in our DFT code, Pt1's d orbitals hold 9.06 electrons, and dxy + dx²−y² − (dxz + dyz)/2 − dz² is +0.10, with z along the axis of Vzz; Pt2's d orbitals hold 9.04 electrons, and dxy + dx²−y² − (dxz + dyz)/2 − dz² is −0.08, with z along the axis of Vzz. These counts move charge from anions to cations, so they compare only between sites with like neighbours, and to about 0.03 electron. A positive imbalance makes Vzz more positive, but uneven p orbitals, which aren't counted, often outweigh it.", "The gradient at Pt1 and Pt2 is what is left of large parts that cancel.", "The gradient at Ni is less sure than the known error says. In our repeats of gradients over 0.3 × 10²¹ V/m² that passed our other checks, our DFT code's and VASP's sizes differed by over a quarter at 17 of 48 sites of Ni, against 4% of the sites of most other elements.", "At Ni and Zn, a coarser mesh of k-points may change the gradient by up to a quarter, or by 0.04 × 10²¹ V/m² where it is small.", "We haven't compared a gradient at Pt1 and Pt2 with measurement, so the known error doesn't cover it.", "Where the asymmetry is near 1, Vzz's sign and axis say little."]}, "run_times": {"this_property": ["Our DFT code, r²SCAN single point with electric field gradients (18 atoms, 704 k-points, spin-polarised): 2.2 min on 16 vCPUs (Intel Xeon).", "Our DFT code, r²SCAN single point with electric field gradients on a coarser k-mesh as a check (18 atoms, 350 k-points, spin-polarised): 2.4 min on 4 vCPUs (Intel Xeon).", "Our DFT code, r²SCAN single point (18 atoms, 324 k-points, spin-polarised): 2.8 min on 16 vCPUs (Intel Xeon).", "Together these used 89 vCPU-minutes."]}}